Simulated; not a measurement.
{"formula": "ThMn2", "space_group": "P6_3/mmc", "property": "orbital make-up of the electronic states", "method": {"name": "r²SCAN, with Löwdin's projections of the states", "program": "our DFT code", "known_error": "In our tests on 61 crystals, our DFT code and VASP agreed within 0.05 eV on a centre and 1 point on a share nine times in ten, but another choice of orbitals often changes a share by 10 to 60% of itself, and typically moves a centre by 0.1 eV, or by 0.3 for an early metal's d and 0.7 for a metal's p."}, "notes": ["Our DFT code projects the states on free atoms' orbitals, made orthogonal by Löwdin's method, and our own script averages over energy, so counts and shares are approximate.", "A shell's centre is the mean energy of the middle 80% of its filled states, over all its element's atoms, and its marks are the means around their 10% and 90% points. Its count includes its share of the bonds, so a formally empty shell has one too.", "Energies are from the Fermi level, and states are counted down to −12 eV, or −17 for Th 6d. A shell may have gaps between its marks, so its centre is a mean and needn't be a level. Weight in a distant band can pull a mark far out, and the centre too.", "Densities of states are of both spins, and are converged to about 5%, except beside narrow peaks and in dips. Those at the Fermi level are averaged over about 0.1 eV, so beside a steep edge they take in its tail.", "The rest of the states lies in shells that aren't named, such as most elements' outer s, or in no orbital, as between the atoms. Most metals' empty p shells aren't projected on, so their neighbours' counts and shares take in part of that weight.", "The d shell of Th is wide enough to take in part of the neighbours' states, so its weight in the filled states and at the Fermi level can be too high.", "The f shell of Th is empty in the free atom, so its count is mixed in from other states, and its weight in the filled states and at the Fermi level depends much on the projection.", "These states are calculated without spin–orbit coupling, which would split Th 5f and Th 6d.", "The remaining notes are on the crystal's structure and ground state.", "A non-collinear magnetic order, of which none was calculated, may be lower.", "r²SCAN can give a metal moments that are too large, or that the real one lacks, and can choose the wrong order.", "r²SCAN's large moments on Mn made several metals' volumes over 5% too large in our tests."], "caution": "The crystal's structure or ground state is in some doubt; see the notes after the results.", "values": {"filled_shells": {"Th 6d": {"electrons_per_atom": 3.4, "centre_eV": -1.98, "lower_mark_eV": -4.3, "upper_mark_eV": -0.4}, "Th 5f": {"electrons_per_atom": 0.5, "centre_eV": -1.22, "lower_mark_eV": -3.6, "upper_mark_eV": -0.1}, "Mn 3d": {"electrons_per_atom": 5.5, "centre_eV": -3.16, "lower_mark_eV": -4.1, "upper_mark_eV": -1.2}}, "states_at_the_fermi_level_per_eV_per_atom": 0.9, "mean_states_per_eV_per_atom_in_ranges_from_the_fermi_level": {"−1.5 to 0 eV": 0.94, "−0.3 to 0 eV": 0.91, "0 to 0.3 eV": 0.89, "0 to 1.5 eV": 1.37}, "shares_at_the_fermi_level_percent": {"Mn 3d": 39, "Th 6d": 28, "Th 5f": 14, "the rest": 19}, "states_at_the_fermi_level_per_eV_per_atom_of_its_element": {"Th 6d": 0.77, "Th 5f": 0.38, "Mn 3d": 0.52}}, "structure": {"cell": {"a": 5.569, "c": 9.137}, "sites": [["Th", "4f", "1/3", "2/3", 0.0636], ["Mn", "2a", 0, 0, 0], ["Mn", "6h", 0.8334, 0.6668, 0.25]], "relaxed_in": "r²SCAN", "starting_structure": "a calculated one from the Materials Project"}, "ground_state": {"method": "r²SCAN", "program": "our DFT code", "energy_above_hull_meV_per_atom": 8, "magnetic_order": "ferrimagnetic"}, "notes_on_the_results": {"notes": ["Within 1.5 eV of the Fermi level the density of states, per eV and atom and averaged over about 0.1 eV, is highest (1.72) at +0.75 eV. Within 1.5 eV of the Fermi level it is lowest (0.72) at the lower end of that range.", "The remaining notes are on the crystal's structure and ground state.", "In its magnetic order, a distortion strains the crystal by up to 0.6% and shifts atoms by up to 0.05 Å, which is averaged out in the structure that is given."]}, "run_times": {"this_property": ["Our DFT code, r²SCAN single point with density of states (12 atoms, 256 k-points, 1,568-point k-mesh for the density of states, spin-polarised): 1.9 min on 16 vCPUs (AMD EPYC)."]}}